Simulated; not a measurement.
{"formula": "KNaNbBr6", "space_group": "P-31c", "property": "effective masses", "method": {"name": "r²SCAN+rVV10 without spin–orbit coupling or phonons, as the bare bands' conductivity masses, averaged over each edge's carriers at 300 K", "program": "The DFT code and BoltzTraP2 26.3.1"}, "notes": ["A carrier's mass is the harmonic mean over directions.", "The distance to the next band is the least at one k-point, among the states within 0.1 eV of the edge.", "The masses are averaged over magnetic domains.", "A density-of-states mass is that of one band with both spins which would hold as many carriers.", "The moments are held in their order, which a real crystal may have lost at 300 K. Another order, even of nearly the same energy, can halve or double a heavy mass.", "The remaining notes are on the crystal's structure and ground state.", "Without a U, the gap in r²SCAN+rVV10 of a compound with moments on an open d shell can be several times too narrow.", "r²SCAN+rVV10 can choose the wrong magnetic order, or give one to a crystal that really has none."], "caution": "Some of these results are doubtful; see the notes after them.", "values": {"electron_mass_mₑ": 3.6, "electron_masses_by_direction_mₑ": {"in the ab plane": 3.3, "along c": 4.3}, "electron_density_of_states_mass_mₑ": 2.0, "effective_density_of_conduction_states_at_300_K_per_cm3": 6.8e+19, "conduction_bottom_at": "Γ", "distance_to_the_next_conduction_band_of_its_spin_eV": 0.0, "distance_to_the_conduction_bottom_of_the_other_spin_eV": 0.48, "hole_mass_mₑ": 4.2, "hole_masses_by_direction_mₑ": {"in the ab plane": 4.0, "along c": 4.8}, "hole_density_of_states_mass_mₑ": 2.2, "effective_density_of_valence_states_at_300_K_per_cm3": 8e+19, "valence_top_at": "M", "distance_to_the_next_valence_band_of_its_spin_eV": 0.0, "distance_to_the_valence_top_of_the_other_spin_eV": 1.81}, "structure": {"cell": {"a": 7.221, "c": 13.185}, "sites": [["K", "2b", 0, 0, 0], ["Na", "2c", "1/3", "2/3", 0.25], ["Nb", "2d", "2/3", "1/3", 0.25], ["Br", "12i", 0.0347, 0.3856, 0.6353]], "relaxed_in": "r²SCAN+rVV10", "starting_structure": "a calculated one from the Alexandria database"}, "ground_state": {"method": "r²SCAN+rVV10", "program": "dft", "energy_above_hull_meV_per_atom": 52, "magnetic_order": "ferromagnetic", "kind_of_order_is_decided_in_this_method": false}, "notes_on_the_results": {"notes": ["The gap of these bands, 0.32 eV, is well under HSE06's, 1.41, so their edges may be other states than the real ones, or have other shapes.", "The remaining notes are on the crystal's structure and ground state.", "The magnetic order is undecided, since the lowest states are too close to rank with confidence.", "A distortion to a lower symmetry strains the crystal by up to 0.4% and shifts atoms by up to 0.03 Å, which is averaged out in the structure that is given."], "on_the_method": {"known_error": "We have no test on magnets or on bands as narrow as its electrons' and holes', whose masses depend strongly on the functional, and whose real carriers often hop as small polarons."}}, "run_times": {"this_property": ["r²SCAN+rVV10 single point with band energies, 5 runs (18 atoms, 60 k-points, spin-polarised): from 35 s (bands at 31 k-points) to 2.6 min (bands at 320 k-points) on 16 vCPUs (Intel Xeon), summing to 8.1 min.", "BoltzTraP2, band interpolation and Boltzmann transport (18 atoms, 7 bands, 222 irreducible k-points): 5 s on 4 vCPUs (AMD EPYC).", "Together these used 2.2 vCPU-hours."]}}